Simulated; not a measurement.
{"formula": "SrSiO3", "space_group": "P2_1/c", "property": "point defect", "of": {"defect": "P on Si's site", "site": ["Si", "4e", 0.4505, 0.6498, 0.1183]}, "method": {"name": "DD-RSH-CAM supercell at one k-point, with the atoms held where r²SCAN left them after a search in PBEsol, and corrected for its size", "program": "VASP 6.6.1, with our DFT code for the band gap and the permittivities, and pydefect 0.10.1 for the correction", "known_error": "Seventeen donors' levels were 0.19 eV from measured ones on average, but the six deeper than 0.1 eV were 0.4 off and the worst 1.7."}, "notes": ["Charges from +1 to −1 were calculated, in a supercell of 80 atoms whose images lie 9.6 Å apart. There, at one mean-value k-point, away from Γ, VASP relaxed twelve defect structures with PBEsol, and then, with r²SCAN, the best at each charge that the defect held. A relaxation stops, often at its first step in the second functional, once it is predicted to gain under 4 meV more in the first or 8 meV in the second, and that gain is counted. One that runs out of steps may have up to 50 meV left. The size correction (after Kumagai and Oba) uses a static permittivity of 7.5 to 10.2 by axis. Of two sites it is on the one that is lowest at a charge of +1, by 0.23 eV in PBEsol. Its other charges were started only there, and on another site its levels may differ.", "Only the nearest neighbours are listed, so longer bonds may be left out.", "In our tests on nine oxides of Zn, Cd or main-group metals, DD-RSH-CAM's gap was always wider than the measured one, by 0.7 eV on average. So this gap may be too wide, and levels may lie nearer one edge or both than is given.", "The remaining notes are on the crystal's structure and ground state.", "The measured crystal that matches it was made under high pressure, and may be only metastable at normal pressure.", "A real form can lie above another if it is made at high pressure or temperature. DFT can also misrank two forms, as r²SCAN puts rutile above anatase, and hcp Co above bcc.", "The gap in r²SCAN is typically 20 to 30% too narrow, by our tests."], "caution": "Some of these results are doubtful; see the notes after them.", "structure": {"cell": {"a": 7.476, "b": 6.079, "c": 13.487, "beta": 117}, "sites": [["Sr", "4e", 0.2151, 0.0994, 0.1256], ["Sr", "4e", 0.2565, 0.5907, 0.3404], ["Si", "4e", 0.1586, 0.0881, 0.4081], ["Si", "4e", 0.4505, 0.6498, 0.1183], ["O", "4e", 0.0122, 0.6163, 0.8529], ["O", "4e", 0.0564, 0.176, 0.8997], ["O", "4e", 0.3072, 0.0898, 0.3441], ["O", "4e", 0.318, 0.0596, 0.5422], ["O", "4e", 0.3979, 0.629, 0.5471], ["O", "4e", 0.4333, 0.6737, 0.2312]], "relaxed_in": "r²SCAN", "starting_structure": "a measured one from the Crystallography Open Database"}, "values": {"host_band_gap_eV": 8.76, "stable_charges": [1, -1], "transition_levels": [{"charges": "+1/-1", "above_valence_band_eV": 6.62, "below_conduction_band_eV": 2.14}]}, "ground_state": {"method": "r²SCAN", "program": "our DFT code", "energy_above_hull_meV_per_atom": 26, "magnetic_order": "none"}, "notes_on_the_results": {"notes": ["VASP then ran DD-RSH-CAM on three of the defect's structures and on the perfect cell, with the atoms held. Those are the states that were stable in r²SCAN or might become so, and the hybrid hasn't tested any other charge. The valence-band top is the perfect cell's highest level, moved by r²SCAN's step from its k-point to the true top, and the gap of 8.8 eV is DD-RSH-CAM's by our DFT code. DD-RSH-CAM's share of exact exchange falls from 100% at short range to 35% at long range, which is the inverse of the crystal's electronic permittivity, and is half way between at 0.3 Å.", "As the Fermi level rises through the gap, the defect's charge goes from +1 to −1. (+1/−1) lies 6.62 eV above the valence-band top and 2.14 eV below the conduction-band bottom. It takes more than one electron at once (negative U), and there the charge 0 lies 1.04 eV higher.", "Counting from the valence-band top, the study from r²SCAN's energies, in HSE06's gap of 6.5 eV, has (+1/−1) at 4.76 eV. That puts (+1/−1) 1.74 eV below HSE06's conduction-band bottom.", "At a charge of +1, it has 4 O at 1.50 to 1.60 Å, where Si had 4 O at 1.59 to 1.68 Å. At a charge of −1, it has 3 O at 1.59 to 1.70 Å, where Si had 4 O at 1.59 to 1.68 Å (of which 1 O is now 2.63 Å away), and lies 0.4 Å off the site, and 2 O atoms have moved 0.9 Å off their sites.", "At a charge of −1, DD-RSH-CAM leaves a force of 1.2 eV/Å, net of any in the perfect cell, on an atom, so that state might gain up to some tenths of an eV by relaxing.", "The remaining notes are on the crystal's structure and ground state.", "The crystal lies 26 meV per atom above another structure of this formula, a measured one (COD 2006166) in space group C2/c."]}, "run_times": {"this_property": ["Our DFT code, r²SCAN DFPT permittivity and Born charges with their ground state (40 atoms, 18 k-points, further k-points of its own for the field's response): 40 s on 16 vCPUs (AMD EPYC).", "Our DFT code, RPA@r²SCAN dielectric matrix at one q-point with its ground state (40 atoms, 2 k-points, 2,278 empty bands, 100 eV screening cutoff): 3.0 min on 16 vCPUs (Intel Xeon).", "Our DFT code, DD-RSH-CAM single point (40 atoms, 12 k-points): 4.3 min on 16 vCPUs (Intel Xeon).", "Our DFT code, DD-RSH-CAM's screened stand-in single point with band energies (40 atoms, 12 k-points, bands at 1 k-point): 1.8 min on 16 vCPUs (AMD EPYC).", "Our DFT code, r²SCAN single point (40 atoms, 18 k-points): 12 s on 4 vCPUs (AMD EPYC 9R45).", "Our DFT code, HSE06 single point with band energies (40 atoms, 12 k-points, bands at 1 k-point): 93 s on 16 vCPUs (Intel Xeon).", "Our DFT code, r²SCAN single point with band energies (40 atoms, 36 k-points, bands at 4 k-points): 27 s on 4 vCPUs (Intel Xeon 6975P-C).", "Our DFT code, r²SCAN DFPT Γ-point phonons, permittivity and Born charges with their ground state (40 atoms, 18 k-points, further k-points of its own for the field's response): 2.2 min on 16 vCPUs (AMD EPYC).", "pydefect, finite-size charge corrections, 13 runs: 2 to 4 s each on 4 vCPUs, summing to 34 s.", "Its runs, timed or not, include those on the perfect crystal, and the semilocal search for the defect's structures."]}}